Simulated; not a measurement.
{"molecule": "W(vtms)(CO)4", "what": "How tetracarbonyl(vinyltrimethylsilane)tungsten ionises, takes up an electron and breaks into ions, in the gas", "formula": "C9H12O4SiW", "ligands": {"vtms": "vinyltrimethylsilane", "CO": "carbonyl"}, "about": "Each species is calculated as one molecule in vacuum, in its lowest form found. Molecules are chosen to fill series, and some have never been made.", "note": "W(vtms)(CO)4 has 1 further W–H contact at a bonding distance (2.14 Å).", "series": ["The ions of M(vtms)(CO)4, in the gas", "The ions of W(CO)4L (L neutral), in the gas", "Ions by the loss of vtms from M(vtms)(CO)4, in the gas", "Ions by the loss of L from W(CO)4L (L neutral), in the gas", "Ions by the loss of CO from M(vtms)(CO)4, in the gas", "Ions by the loss of CO from W(CO)4L (L neutral), in the gas"], "method": {"program": "PySCF 2.15.1, with density fitting. Our own code converges most of its orbitals, by direct minimisation, moves the atoms, and does some of its sums in a faster order.", "structures": "Relaxed in ωB97X-D3(BJ) and def2-TZVP (def2-SVP on C and H past 12 atoms), with core potentials beyond Kr, and with diffuse s and p functions for an anion. Differences of its forces gave the harmonic vibrations. Hirshfeld's charges and spins rest on spherical, spin-restricted Hartree–Fock atoms in their ground configurations, with fractional fillings.", "search": "A neutral's shapes, conformers and spins were searched with the learned potential OrbMol-v2, and then with DFT. Each ion was relaxed in its likely spins, first in def2-SVP, from the neutral's structure, from forms that the potential proposed and, with up to 8 atoms, from stretched and bent ones. It's the lowest form that any start reached, even if its bonds changed. Other isomers weren't searched for, and may lie lower. For W(vtms)(CO)3 and W(vtms)(CO)3⁻, a low form with other bonds that the search had passed over was then tried in ωB97M-V. Whatever its spin, such a further form is given only if, with the shared terms, it's over 0.05 eV below the first in ωB97M-V, and below it in another functional too.", "energies": "Differences of single points on those structures, with all electrons and scalar relativity (X2C), in x2c-TZVPPall with diffuse s, p and d functions (on H, x2c-TZVPall with a diffuse s). Each electronic state is the lowest found in ωB97X-D3(BJ), and the other methods start from it. Open shells are unrestricted, and so is a singlet where that was found to lower it. The main method is ωB97M-V, whose VV10 term is added after convergence, and B2GP-PLYP is a double hybrid. Each species has the spin that is lowest in ωB97M-V, unless all three other functionals put another lower. PBE0, and r²SCAN more so, tend to spread a hole or an extra electron too widely, which makes such ions too stable. An anion counts only if it holds its electron, in ωB97M-V and at its own structure, since the energy of one that doesn't depends on the basis.", "shared_terms": "Every method's value includes the same spin–orbit shift, from two-component X2C with Boettger's screening, in a split-valence basis, with 30% exact and 70% non-collinear Slater exchange, whose spin part is scaled where a transition metal's spin would otherwise change. In tests that scaling itself lowered a state by up to 0.14 eV (2% of an ionisation energy), and which states had it isn't recorded. The shift can also miss much of a degenerate level's lowering, which matters most in small radicals of heavy metals. Adiabatic values and thresholds are for 0 K, with the same unscaled zero-point energies. Vertical ones have none. An affinity is positive where the anion lies below the neutral.", "neutrals_whose_search_was_refined_in_PBE0-D3(BJ)_in_dft": ["W(vtms)(CO)4", "W(CO)4", "SiMe3(vinyl)", "CO"]}, "checks_against_measurements": ["On 24 measured vertical ionisation energies of transition metals' compounds (d⁰ and d¹⁰ halides and oxides, metallocenes and two carbonyls), ωB97M-V is off by a mean of 0.22 eV (2.3%), which passes the limit of 5% that was set beforehand, as do its trends. It had no case like this one, so this counts as unchecked.", "On 23 measured adiabatic ionisation energies of transition metals' compounds (small oxides, carbonyls, Cp compounds and three monofluorides), ωB97M-V is off by a mean of 0.22 eV (2.9%), which passes the limit of 5% that was set beforehand, as do its trends. It had no case like this one, so this counts as unchecked.", "On 36 measured adiabatic electron affinities of transition metals' compounds (mostly oxides and carbonyls, with only two halides), ωB97M-V is off by a mean of 0.20 eV (9.8%), which passes the limit of 12% that was set beforehand, as do its trends. It had no case like this one, so this counts as unchecked.", "On 14 measured vertical detachment energies (two thirds of them of metal halides' closed-shell anions), ωB97M-V is off by a mean of 0.13 eV (2.7%), but that is too few to judge. It gave no value for 1 more. Its mean signed error is -2.0%, and its largest is 0.22 eV. Its differences between related molecules are 17% off, and 5 of the 5 that are clearly not zero have the right sign. The other methods' mean errors are PBE0-D3(BJ) 11.1% on 14, r²SCAN-D4 15.0% on 14, B2GP-PLYP-D3(BJ) 5.4% on 14, CCSD(T) 1.2% on 14.", "On 16 measured thresholds of dissociative ionisation (of halomethanes, three hydrides and three carbonyls), ωB97M-V is off by a mean of 0.25 eV (2.1%), which passes the limit of 3% that was set beforehand, as do its trends. It had no case like this one, so this counts as unchecked.", "Vertical affinities and the other thresholds have no check of their own."], "check_of_the_search": "120 of these molecules, of up to 25 atoms, were drawn at random and calculated again from other starts, with twice the search. Of 63 main-group ones, 59 kept their ionisation energies and adiabatic affinity within 0.05 eV (about 0.5% of an ionisation energy), and in 1 a value changed by over 0.2 eV or only one search found the ion. Of 57 with a transition metal, 54 kept their ionisation energies and adiabatic affinity within 0.05 eV (about 0.5% of an ionisation energy), and in none a value changed by over 0.2 eV or only one search found the ion.", "check_in_a_second_code": "Psi4 1.11 repeated ωB97M-V's single points for 56 small molecules drawn at random, from its own first guess and with no search for the electronic state. Of 99 adiabatic ionisation energies and affinities, 88 agree within 0.02 eV (about 0.2% of an ionisation energy, or 1% of an affinity), and 9 differ by over 0.1 eV. In 8 of those Psi4's total energies are the higher, as they would be if it stopped in a higher state. The median difference is 0.3 meV. ", "doubts": ["Some of these results are doubtful; see the notes after them."], "ionisation": {"vertical_ionisation_energy": {"eV": {"ωB97M-V": 7.29, "PBE0-D3(BJ)": 7.51, "r²SCAN-D4": 7.56, "B2GP-PLYP-D3(BJ)": 7.62}, "agreement": "They agree on its sign, and span 0.33 eV (5% of ωB97M-V's).", "of_which_eV": {"spin–orbit": -0.02}}, "adiabatic_ionisation_energy": {"eV": {"ωB97M-V": 7.01, "PBE0-D3(BJ)": 7.28, "r²SCAN-D4": 7.41, "B2GP-PLYP-D3(BJ)": 7.4}, "agreement": "They agree on its sign, and span 0.40 eV (6% of ωB97M-V's).", "of_which_eV": {"zero-point": 0.0, "spin–orbit": 0.01}}, "the_ion's_relaxation_from_the_neutral's_structure_in_ωB97M-V_eV": -0.31, "the_orbital_that_is_emptied_in_ωB97M-V": {"percent_on": {"W 5d": 61, "O 2p": 18, "C 2p": 17}, "rms_radius_Å": 1.9, "without_that_electron_it_is_a": "doublet"}}, "attachment": {"vertical_electron_affinity": {"eV": {"ωB97M-V": 0.35, "PBE0-D3(BJ)": 0.57, "r²SCAN-D4": 0.63, "B2GP-PLYP-D3(BJ)": 0.38}, "agreement": "They agree on its sign, and span 0.28 eV (80% of ωB97M-V's).", "of_which_eV": {"spin–orbit": 0.0}}, "adiabatic_electron_affinity": {"the_ion_is": "rearranged", "eV": {"ωB97M-V": 1.5, "PBE0-D3(BJ)": 1.71, "r²SCAN-D4": 1.82, "B2GP-PLYP-D3(BJ)": 1.61}, "agreement": "They agree on its sign, and span 0.32 eV (21% of ωB97M-V's).", "of_which_eV": {"zero-point": 0.08, "spin–orbit": -0.01}}, "anion's_vertical_detachment_energy": {"the_ion_is": "rearranged", "eV": {"ωB97M-V": 2.3, "PBE0-D3(BJ)": 2.38, "r²SCAN-D4": 2.38, "B2GP-PLYP-D3(BJ)": 2.28}, "agreement": "They agree on its sign, and span 0.10 eV (4% of ωB97M-V's).", "of_which_eV": {"spin–orbit": -0.01}}, "the_ion's_relaxation_from_the_neutral's_structure_in_ωB97M-V_eV": -1.09, "the_extra_electron's_orbital_in_the_relaxed_anion_in_ωB97M-V": {"percent_on": {"C 2p": 50, "W 5d": 22, "O 2p": 14, "beyond the free atoms' filled and partly filled shells": 6}, "rms_radius_Å": 2.3, "without_that_electron_it_is_a": "singlet"}, "notes": ["W(vtms)(CO)4⁻ has 1 stretched or broken W–H bond (3.47 Å).", "A spectrum is unlikely to show the adiabatic value, since that form is so unlike the neutral, and a barrier may lie between them."]}, "breaking": {"a_threshold_is": "The least energy that an electron has to bring, for two parts at rest in their lowest forms. An ion can appear later than that, since no barrier or rate of breaking is calculated, and attachment happens only at the molecule's resonances, which aren't calculated either. A negative threshold means that the step gives out energy. To break a bond into neutrals or an ion pair, an electron usually has to excite the molecule first, which can take several eV more than the energy given. Only the breaks that are listed were calculated, and another, such as one within a ligand or the loss of H2 or HX, may need less.", "breaks": [{"parts": [{"species": "W(CO)4", "name": "tetracarbonyltungsten", "spins": {"W(CO)4": "singlet", "W(CO)4⁺": "doublet", "W(CO)4⁻": "doublet"}, "in_ωB97M-V_eV": {"adiabatic ionisation energy": 7.83, "adiabatic electron affinity": 1.85}}, {"species": "SiMe3(vinyl)", "name": "vinyltrimethylsilane", "spins": {"SiMe3(vinyl)": "singlet", "SiMe3(vinyl)⁺": "doublet"}, "in_ωB97M-V_eV": {"adiabatic ionisation energy": 9.09}, "notes": ["No form of SiMe3(vinyl)⁻ was found that holds its electron and lies less than 1 eV above SiMe3(vinyl), in ωB97X-D3(BJ) and without zero-point energy."]}], "thresholds": [{"bond dissociation energy at 0 K": "W(vtms)(CO)4 → W(CO)4 + SiMe3(vinyl)", "eV": {"ωB97M-V": 2.11, "PBE0-D3(BJ)": 2.1, "r²SCAN-D4": 2.05, "B2GP-PLYP-D3(BJ)": 2.24}, "agreement": "They agree on its sign, and span 0.19 eV (9% of ωB97M-V's).", "of_which_eV": {"zero-point": -0.07, "spin–orbit": 0.0}}, {"dissociative ionisation": "e⁻ + W(vtms)(CO)4 → W(CO)4⁺ + SiMe3(vinyl) + 2 e⁻", "eV": {"ωB97M-V": 9.95, "PBE0-D3(BJ)": 10.33, "r²SCAN-D4": 10.41, "B2GP-PLYP-D3(BJ)": 10.55}, "agreement": "They agree on its sign, and span 0.60 eV (6% of ωB97M-V's).", "of_which_eV": {"zero-point": -0.09, "spin–orbit": -0.03}, "dissociation_energy_of_W(vtms)(CO)4⁺_into_these_in_ωB97M-V_eV": 2.94}, {"dissociative ionisation": "e⁻ + W(vtms)(CO)4 → W(CO)4 + SiMe3(vinyl)⁺ + 2 e⁻", "eV": {"ωB97M-V": 11.2, "PBE0-D3(BJ)": 11.0, "r²SCAN-D4": 10.82, "B2GP-PLYP-D3(BJ)": 11.39}, "agreement": "They agree on its sign, and span 0.57 eV (5% of ωB97M-V's).", "of_which_eV": {"zero-point": -0.15, "spin–orbit": 0.0}, "dissociation_energy_of_W(vtms)(CO)4⁺_into_these_in_ωB97M-V_eV": 4.19}, {"dissociative attachment": "e⁻ + W(vtms)(CO)4 → W(CO)4⁻ + SiMe3(vinyl)", "eV": {"ωB97M-V": 0.26, "PBE0-D3(BJ)": 0.07, "r²SCAN-D4": -0.11, "B2GP-PLYP-D3(BJ)": 0.26}, "agreement": "They disagree on its sign, and span 0.37 eV (142% of ωB97M-V's).", "of_which_eV": {"zero-point": -0.1, "spin–orbit": -0.03}, "dissociation_energy_of_W(vtms)(CO)4⁻_into_these_in_ωB97M-V_eV": 1.76}, {"ion pair": "e⁻ + W(vtms)(CO)4 → W(CO)4⁻ + SiMe3(vinyl)⁺ + e⁻", "eV": {"ωB97M-V": 9.35, "PBE0-D3(BJ)": 8.97, "r²SCAN-D4": 8.66, "B2GP-PLYP-D3(BJ)": 9.41}, "agreement": "They agree on its sign, and span 0.75 eV (8% of ωB97M-V's).", "of_which_eV": {"zero-point": -0.18, "spin–orbit": -0.03}}]}, {"parts": [{"species": "W(vtms)(CO)3", "name": "tricarbonyl(vinyltrimethylsilane)tungsten", "spins": {"W(vtms)(CO)3": "singlet", "W(vtms)(CO)3⁺": "doublet", "W(vtms)(CO)3⁻": "doublet"}, "in_ωB97M-V_eV": {"adiabatic ionisation energy": 6.84, "adiabatic electron affinity, to W(vtms)(CO)3⁻ (rearranged)": 1.49}, "notes": ["W(vtms)(CO)3 has 1 further W–Si contact at a bonding distance (2.67 Å), 2 further W–C contacts at a bonding distance (2.65, 2.67 Å) and 2 further W–H contacts at a bonding distance (2.13, 2.14 Å).", "W(vtms)(CO)3⁻ has 2 stretched or broken W–C bonds (3.78, 3.92 Å) and 2 stretched or broken W–H bonds (3.33, 3.51 Å)."]}, {"species": "CO", "name": "carbon monoxide", "spins": {"CO": "singlet", "CO⁺": "doublet"}, "in_ωB97M-V_eV": {"adiabatic ionisation energy": 14.21}, "notes": ["No form of CO⁻ was found that holds its electron and lies less than 1 eV above CO, in ωB97X-D3(BJ) and without zero-point energy."]}], "thresholds": [{"bond dissociation energy at 0 K": "W(vtms)(CO)4 → W(vtms)(CO)3 + CO", "eV": {"ωB97M-V": 1.45, "PBE0-D3(BJ)": 1.63, "r²SCAN-D4": 1.68, "B2GP-PLYP-D3(BJ)": 1.57}, "agreement": "They agree on its sign, and span 0.23 eV (16% of ωB97M-V's).", "of_which_eV": {"zero-point": -0.08, "spin–orbit": 0.0}}, {"dissociative ionisation": "e⁻ + W(vtms)(CO)4 → W(vtms)(CO)3⁺ + CO + 2 e⁻", "eV": {"ωB97M-V": 8.3, "PBE0-D3(BJ)": 8.74, "r²SCAN-D4": 8.9, "B2GP-PLYP-D3(BJ)": 8.83}, "agreement": "They agree on its sign, and span 0.60 eV (7% of ωB97M-V's).", "of_which_eV": {"zero-point": -0.1, "spin–orbit": -0.02}, "dissociation_energy_of_W(vtms)(CO)4⁺_into_these_in_ωB97M-V_eV": 1.28}, {"dissociative ionisation": "e⁻ + W(vtms)(CO)4 → W(vtms)(CO)3 + CO⁺ + 2 e⁻", "eV": {"ωB97M-V": 15.67, "PBE0-D3(BJ)": 15.6, "r²SCAN-D4": 15.51, "B2GP-PLYP-D3(BJ)": 15.6}, "agreement": "They agree on its sign, and span 0.16 eV (1% of ωB97M-V's).", "of_which_eV": {"zero-point": -0.07, "spin–orbit": 0.0}, "dissociation_energy_of_W(vtms)(CO)4⁺_into_these_in_ωB97M-V_eV": 8.66}, {"dissociative attachment": "e⁻ + W(vtms)(CO)4 → W(vtms)(CO)3⁻ (rearranged) + CO", "eV": {"ωB97M-V": -0.04, "PBE0-D3(BJ)": 0.0, "r²SCAN-D4": -0.05, "B2GP-PLYP-D3(BJ)": 0.08}, "agreement": "They leave its sign open, as one is within 0.05 eV of zero, and span 0.13 eV.", "of_which_eV": {"zero-point": -0.2, "spin–orbit": 0.0}, "dissociation_energy_of_W(vtms)(CO)4⁻_into_these_in_ωB97M-V_eV": 1.46}, {"ion pair": "e⁻ + W(vtms)(CO)4 → W(vtms)(CO)3⁻ (rearranged) + CO⁺ + e⁻", "eV": {"ωB97M-V": 14.17, "PBE0-D3(BJ)": 13.98, "r²SCAN-D4": 13.79, "B2GP-PLYP-D3(BJ)": 14.11}, "agreement": "They agree on its sign, and span 0.38 eV (3% of ωB97M-V's).", "of_which_eV": {"zero-point": -0.2, "spin–orbit": 0.0}}]}], "notes": ["In ωB97M-V the lowest dissociative ionisation here is e⁻ + W(vtms)(CO)4 → W(vtms)(CO)3⁺ + CO + 2 e⁻, at 8.30 eV. It's the lowest in the other methods too.", "In ωB97M-V the lowest dissociative attachment here is e⁻ + W(vtms)(CO)4 → W(vtms)(CO)3⁻ (rearranged) + CO, at -0.04 eV. Another is lower in r²SCAN-D4.", "Of the thresholds given, the lowest whose ion keeps its own bonds is e⁻ + W(vtms)(CO)4 → W(CO)4⁻ + SiMe3(vinyl), at 0.26 eV."]}, "structures": [{"species": "W(vtms)(CO)4", "spin": "singlet", "in_ωB97X-D3(BJ)": {"parts": [{"part": "W", "count": 1, "Hirshfeld_charge_e": 0.11}, {"part": "vtms", "count": 1, "distances_Å": {"W–C": [2.323, 2.351]}, "Hirshfeld_charge_e": 0.08}, {"part": "CO", "count": 1, "distances_Å": {"W–C": 1.956}, "Hirshfeld_charge_e": -0.11}, {"part": "CO", "count": 2, "distances_Å": {"W–C": 2.048}, "Hirshfeld_charge_e": -0.01}, {"part": "CO", "count": 1, "distances_Å": {"W–C": 2.019}, "Hirshfeld_charge_e": -0.06}], "angles_degrees": {"C–W–C": [84, 86, 87, 91, 167], "C–W–vtms": [94, 95, 97, 174]}, "zero_point_energy_eV": 5.181, "atoms_Å": "W 0.000 0.000 0.000; C -0.470 2.240 -0.536; C -1.251 1.872 0.570; Si -0.477 2.084 2.242; C 1.243 1.313 2.060; C -0.225 3.887 2.672; C -1.428 1.259 3.620; H -0.911 2.340 -1.533; H 0.448 2.820 -0.387; H -2.319 1.689 0.423; H 1.618 1.122 3.079; H 1.385 0.299 1.597; H 1.950 1.997 1.571; H 0.374 3.997 3.591; H -1.194 4.385 2.838; H 0.293 4.423 1.861; H -1.034 1.599 4.592; H -1.367 0.163 3.599; H -2.493 1.538 3.579; C -1.030 -0.594 -1.553; O -1.652 -0.917 -2.472; C -1.463 -0.899 1.116; O -2.308 -1.468 1.640; C 1.498 0.488 -1.322; O 2.298 0.714 -2.108; C 0.912 -1.796 0.138; O 1.421 -2.824 0.205"}}, {"species": "W(vtms)(CO)4⁺", "spin": "doublet", "⟨S²⟩_in_ωB97M-V": 0.75, "spins_relaxed": ["doublet", "quartet"], "starts_relaxed": {"by the learned potential": 34, "by DFT": 4}, "in_ωB97X-D3(BJ)": {"parts": [{"part": "W", "count": 1, "Hirshfeld_charge_e": 0.22, "Hirshfeld_spin": 0.59}, {"part": "vtms", "count": 1, "distances_Å": {"W–C": [2.303, 2.396]}, "Hirshfeld_charge_e": 0.41, "Hirshfeld_spin": 0.12}, {"part": "CO", "count": 2, "distances_Å": {"W–C": 2.074}, "Hirshfeld_charge_e": 0.08, "Hirshfeld_spin": 0.0}, {"part": "CO", "count": 1, "distances_Å": {"W–C": 2.032}, "Hirshfeld_charge_e": 0.08, "Hirshfeld_spin": 0.13}, {"part": "CO", "count": 1, "distances_Å": {"W–C": 2.099}, "Hirshfeld_charge_e": 0.13, "Hirshfeld_spin": 0.15}], "angles_degrees": {"C–W–C": [84, 86, 88, 90, 91, 174], "C–W–vtms": [90, 91, 95, 176]}, "zero_point_energy_eV": 5.178, "atoms_Å": "W 0.000 0.000 0.000; C 1.556 -1.000 1.523; C 0.265 -1.454 1.766; Si -0.388 -2.862 0.714; C 0.773 -4.308 0.736; C -0.350 -2.255 -1.122; C -2.119 -3.333 1.181; H 2.242 -1.589 0.906; H 2.042 -0.270 2.180; H -0.266 -1.110 2.660; H 0.444 -5.079 0.021; H 1.803 -4.022 0.478; H 0.788 -4.763 1.739; H -0.684 -1.276 -1.558; H 0.582 -2.543 -1.624; H -1.154 -2.888 -1.535; H -2.423 -4.224 0.609; H -2.868 -2.549 1.001; H -2.159 -3.601 2.249; C -1.899 0.028 0.832; O -2.934 0.111 1.291; C 0.509 1.706 0.979; O 0.807 2.653 1.531; C -0.852 1.266 -1.442; O -1.309 1.998 -2.174; C 1.828 0.098 -0.980; O 2.829 0.174 -1.508"}}, {"species": "W(vtms)(CO)4⁻", "spin": "doublet", "⟨S²⟩_in_ωB97M-V": 0.76, "spins_relaxed": ["doublet", "quartet"], "starts_relaxed": {"by the learned potential": 30, "by DFT": 4}, "in_ωB97X-D3(BJ)": {"parts": [{"part": "W", "count": 1, "Hirshfeld_charge_e": 0.06, "Hirshfeld_spin": 0.31}, {"part": "vtms", "count": 1, "distances_Å": {"W–C": [2.269, 2.313]}, "Hirshfeld_charge_e": -0.36, "Hirshfeld_spin": 0.25}, {"part": "CO", "count": 1, "distances_Å": {"W–C": 1.957}, "Hirshfeld_charge_e": -0.19, "Hirshfeld_spin": -0.04}, {"part": "CO", "count": 2, "distances_Å": {"W–C": 2.038}, "Hirshfeld_charge_e": -0.15, "Hirshfeld_spin": 0.11}, {"part": "CO", "count": 1, "distances_Å": {"W–C": 2.007}, "Hirshfeld_charge_e": -0.22, "Hirshfeld_spin": 0.26}], "angles_degrees": {"C–W–C": [87, 88, 92, 96, 174], "C–W–vtms": [90, 94, 97, 167]}, "zero_point_energy_eV": 5.105, "atoms_Å": "W 0.000 0.000 0.000; C 0.061 2.308 0.147; C -0.200 1.737 1.446; Si 1.030 1.722 2.816; C 0.385 2.820 4.220; C 1.305 0.028 3.586; C 2.687 2.446 2.298; H -0.746 2.827 -0.381; H 1.056 2.708 -0.078; H -1.239 1.822 1.794; H 1.088 2.853 5.069; H 0.226 3.852 3.864; H -0.582 2.443 4.595; H 1.909 0.104 4.507; H 1.815 -0.652 2.886; H 0.338 -0.433 3.845; H 3.376 2.447 3.160; H 2.561 3.489 1.964; H 3.166 1.882 1.486; C 0.027 0.503 -1.890; O 0.041 0.827 -3.009; C -2.036 -0.091 0.022; O -3.191 -0.181 0.018; C 2.026 -0.106 0.067; O 3.178 -0.256 0.041; C 0.018 -1.982 -0.315; O 0.036 -3.130 -0.519"}}], "notes_on_the_results": {"doubts": ["ωB97M-V lies 0.45 eV outside the other functionals' range for e⁻ + W(vtms)(CO)4 → W(vtms)(CO)3⁺ + CO + 2 e⁻ (and over 0.3 eV for 1 more threshold), so the main value is unsure. In smaller compounds of transition metals where it did so, CCSD(T) usually lay towards the others."]}, "run_times": ["ωB97X-D3(BJ) relaxations of a neutral species, with its vibrations, and its single points in four functionals and with spin–orbit coupling, and its ions at that structure, its Hartree–Fock orbitals and its dipole in small fields, in PySCF, 2 runs (25 to 27 atoms): 4,361 to 5,742 s each on 16 vCPUs (AMD EPYC, Intel Xeon).", "search over the ions' shapes, conformers and spins, with the learned potential OrbMol-v2, 4 runs (9 to 27 atoms): 62 to 311 s each on 4 vCPUs (AMD EPYC).", "ωB97X-D3(BJ) relaxations of a cation, with its vibrations, and its single points in four functionals and with spin–orbit coupling, in PySCF, 2 runs (25 to 27 atoms): 5,541 to 10,939 s each on 16 vCPUs (AMD EPYC, Intel Xeon).", "ωB97X-D3(BJ) relaxations of an anion, with its vibrations, and its single points in four functionals and with spin–orbit coupling, in PySCF, 3 runs (25 to 27 atoms): 1,828 to 10,494 s each on 16 vCPUs (AMD EPYC, Intel Xeon).", "ωB97X-D3(BJ) relaxations of a neutral species, with its vibrations, and its single points in four functionals and with spin–orbit coupling, and its ions at that structure, its Hartree–Fock orbitals and its dipole in small fields, in PySCF, 2 runs (9 to 18 atoms): 507 to 1,508 s each on 8 vCPUs (AMD EPYC).", "ωB97X-D3(BJ) relaxations of a cation, with its vibrations, and its single points in four functionals and with spin–orbit coupling, in PySCF, 2 runs (9 to 18 atoms): 427 to 2,378 s each on 8 vCPUs (AMD EPYC, Intel Xeon).", "ωB97X-D3(BJ) relaxations of an anion, with its vibrations, and its single points in four functionals and with spin–orbit coupling, in PySCF (9 atoms): 2,426 s on 8 vCPUs (AMD EPYC).", "ωB97X-D3(BJ) relaxations of an anion, in PySCF (18 atoms): 244 s on 8 vCPUs (AMD EPYC).", "search over shapes, conformers and spins, with the learned potential OrbMol-v2 (25 atoms): 219 s on 4 vCPUs (AMD EPYC).", "ωB97X-D3(BJ) relaxations of a neutral species, with a single point in ωB97M-V, in PySCF (25 atoms): 474 s on 16 vCPUs (AMD EPYC).", "ωB97X-D3(BJ) relaxations of a neutral species, with its vibrations, and its single points in four functionals and with spin–orbit coupling, and its ions at that structure, its Hartree–Fock orbitals and its dipole in small fields, in PySCF (2 atoms): 21 s on 4 vCPUs (AMD EPYC).", "ωB97X-D3(BJ) relaxations of a cation, with its vibrations, and its single points in four functionals and with spin–orbit coupling, in PySCF (2 atoms): 26 s on 4 vCPUs (AMD EPYC).", "ωB97X-D3(BJ) relaxations of an anion, in PySCF (2 atoms): 14 s on 4 vCPUs (AMD EPYC)."]}